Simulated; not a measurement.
{"title": "H₂O replacing NH₂ on (*N)₂(*NH)Si(NH₂), on β-Si₃N₄(0001) with 6.0 NH₂ and 6.0 NH per nm²", "sort": "exchange of an end group", "process": "chemical etching, by neutral molecules or atoms in a vacuum, with no ions, light or solvent", "equation": "(*N)₂(*NH)Si(NH₂) + H₂O(g) → (*N)₂(*NH)Si(OH) + NH₃(g)", "notation": "A star marks an atom that is bound to the rest of the solid, a dot a dangling bond, and (g) one molecule or atom in the gas.", "surface": "β-Si₃N₄(0001) with 6.0 NH₂ and 6.0 NH per nm².", "molecules": ["H₂O, water"], "series": [{"series": "A molecule breaks one of a surface atom's bonds (the proton's relay: none; the surface: β-Si₃N₄(0001) with 6.0 NH₂ and 6.0 NH per nm²; the site: 1; the bond: to NH₂; the atom's end groups: (NH₂); the atom's bonds to the solid: 3)", "what_changes": "the etchant", "here": "H₂O"}, {"series": "A molecule breaks one of a surface atom's bonds (the etchant: H₂O; the proton's relay: none; the surface: β-Si₃N₄(0001) with 6.0 NH₂ and 6.0 NH per nm²; the site: 1; the atom's bonds to the solid: 3; the kind of bond: an end group's)", "what_changes": "the atom's end groups", "here": "(NH₂), bond to NH₂"}, {"series": "A molecule breaks one of a surface atom's bonds (the etchant: H₂O; the proton's relay: none; the atom's end groups: (NH₂); the atom's bonds to the solid: 3; the kind of bond: an end group's)", "what_changes": "the surface and its site", "here": "β-Si₃N₄(0001) with 6.0 NH₂ and 6.0 NH per nm²; site 1; (*N)₂(*NH)Si(NH₂); bond to NH₂"}], "method": {"slab": "The slab was cut from the bulk crystal, with five atomic planes. Its lowest layers are held at the bulk's places, and their cut bonds are capped with H. Its top was annealed with the learned potential PET-MAD-S 1.6, and r²SCAN+rVV10 then chose among several forms. For this record DFT relaxed all but the 60 held atoms of the slab's 159 (Si₄₅N₆₉H₄₅), in a periodic cell of 13.16 by 13.16 Å at 120° (1.50 nm²) that is 25 Å high.", "dft": "Plane-wave PAW DFT, with a cutoff of 540 eV (around which the plane waves fade out), the Γ point alone, Gaussian smearing of 0.01 eV and a dipole correction. Each gas is one molecule in a box, at the same cutoff. Structures were converged on r²SCAN+rVV10's own forces, to 0.03 eV/Å unless a doubt says otherwise, by our optimiser, in which a learned potential only chooses the next point. Each energy is then a single point with a search for lower electronic states, magnetic ones included. The values in HSE06-D3(BJ), rev-vdW-DF2, RPBE and ωB97M-V are such single points on r²SCAN+rVV10's structures, and not those methods' own minima or saddles. RPBE has no dispersion term, so can put a state that dispersion binds, as it does a large adsorbed molecule, far too high.", "search": "Paths were searched with the potential PET-MAD (PET-MAD-S 1.6, learned from r²SCAN without spin), with D3(BJ) added. From 1 choice of reacting atoms it relaxed 179 poses with the bonds half made, tried to climb from 26 of them to saddles, and drove the bonds from 16 other starts, and found 36 paths, repeats included. 4 of the lowest paths were then tried in DFT. The record gives one that runs downhill from the gas if there is one, and otherwise the lowest, preferring those without side reactions. Each saddle has a negative curvature in DFT, and was followed down on both sides. A lower path, or another reaction altogether, may exist. Any barrier between the gas and the path's start wasn't searched for in DFT. Beside those counts, a second search from 36 new starts, with another learned potential, offered DFT one further path. The lowest product was also sought by a second search, from new starts. DFT also relaxed an adsorbed form that an earlier search had met on this surface, for this step or another. That gave the adsorbed complex.", "clusters": "A value “on a cluster” is the slab's in ωB97M-V, plus the named method's less ωB97M-V's on H10N4OSi, which is cut from each structure around the reacting atoms, with H on its 5 cut bonds. A gas is its own cluster. Those runs are the DFT code's, all-electron and scalar-relativistic, with the functionals in x2c-TZVPPall with added diffuse functions, and with no counterpoise correction. CCSD(T) is on restricted Hartree–Fock orbitals, with a frozen core and frozen natural orbitals, in x2c-TZVPPall, and MP2 adds the step to x2c-QZVPPall with diffuse functions, without extrapolating. Whatever the cluster leaves out, such as most of a molecule's binding by dispersion, stays the hybrid's. As a test of the cut, the change from r²SCAN+rVV10 to ωB97M-V in the barrier differs by 0.01 eV between cluster and slab, or 1% of that value.", "zero_point_terms": "They are harmonic, from the vibrations of 11 atoms at and around the reacting bonds, with all the others held.", "warnings": "The optimiser's points go through the program's interface for dynamics, which can warn of a trajectory's energy whenever the search jumps to an unrelated structure. A real change of electronic state at a given structure shows against its single point, and is then listed as a doubt."}, "known_errors": ["Where 17 saddles from the same search were set against experiments, mostly for small molecules on silicon and metals, r²SCAN+rVV10's energy from the gas was off by 0.38 eV on average (70% of their mean size), and too low in 16. Against seven measured activation energies of eliminations from silanes, halodisilanes and germanes in the gas, r²SCAN+rVV10 with zero-point terms was off by 0.18 eV on average (8%), and missed our mark on the changes between like reactions (0.28 eV off, or about 100% of their mean size). On those molecules ωB97M-V (7%) and CCSD(T) (5%) met our marks. The highest step of one atom's removal didn't predict the measured activation energies of eight whole etches of Si and SiO₂, and missed our mark. Three of those, all by halogens or their atoms, had a stage for which no path to a stable product was found, and the other five were off by 0.8 eV on average (about 80%).", "In a random 44 steps with a whole barrier, a harder search from another seed moved that by a mean 0.04 eV (3%), and lowered no highest saddle by over 0.05 eV, but in two it found only a barrier 0.3 or 0.5 eV (5 or 48%) higher. Of eight with a partial or stray path, it lowered one by 1.05 eV (75% of those barriers' mean). Of 11 with no barrier, it gave a saddle in one. ", "Energies are electronic ones, extrapolated to no smearing, with no zero-point, thermal or entropy terms and no spin–orbit coupling. They hold for this slab and coverage, and the slab's size wasn't varied for this case."], "doubts": ["The crystal's own narrow channels run straight through the slab, to its held back."], "reacting_bonds": {"mechanism_searched": "The reacting Si atom gains OH, and the N atom from which it parts gains H.", "site_and_mechanism": "directly", "bonds_to_form": ["Si85–O160", "N133–H161"], "bonds_to_break": ["O160–H161", "Si85–N133"]}, "outcome": "Two saddles were found on the path.", "values": [{"quantity": "barrier", "definition": "The energy of saddle 1 less that of the adsorbed complex. It's the path's largest rise from a minimum to a later saddle. The path itself starts 0.12 eV above the latter, and no barrier between those two was calculated.", "eV": {"r²SCAN+rVV10": 1.69, "CCSD(T) on a cluster": 1.82, "HSE06-D3(BJ)": 1.7, "rev-vdW-DF2": 1.6, "RPBE": 1.72, "ωB97M-V": 1.77}, "agreement": "The slab's 4 methods with dispersion span 0.17 eV, or 10% of r²SCAN+rVV10's value.", "zero_point_term_to_add_eV": {"r²SCAN+rVV10": -0.01}}, {"quantity": "saddle's energy from the gas", "definition": "The energy of saddle 1 less that of the reactants apart. It's negative where the saddle lies below the gas's level.", "eV": {"r²SCAN+rVV10": 1.12, "CCSD(T) on a cluster": 1.32, "HSE06-D3(BJ)": 1.2, "rev-vdW-DF2": 1.12, "RPBE": 1.64, "ωB97M-V": 1.26}, "agreement": "The slab's 4 methods with dispersion agree on the sign, and span 0.14 eV, or 12% of r²SCAN+rVV10's value. RPBE, without dispersion, has the same sign as r²SCAN+rVV10.", "zero_point_term_to_add_eV": {"r²SCAN+rVV10": 0.11}}, {"quantity": "reverse barrier", "definition": "The energy of saddle 1 less that of the path's end. It's the largest such rise on the way back from the path's end.", "eV": {"r²SCAN+rVV10": 2.13, "CCSD(T) on a cluster": 2.24, "HSE06-D3(BJ)": 2.12, "rev-vdW-DF2": 2.02, "RPBE": 2.18, "ωB97M-V": 2.19}, "agreement": "The slab's 4 methods with dispersion span 0.17 eV, or 8% of r²SCAN+rVV10's value.", "zero_point_term_to_add_eV": {"r²SCAN+rVV10": -0.02}}, {"quantity": "adsorption energy", "definition": "The energy of the adsorbed complex less that of the reactants apart. It's negative where the gas binds, before it reacts. Only places near the reacting sites were searched.", "eV": {"r²SCAN+rVV10": -0.57, "CCSD(T) on a cluster": -0.5, "HSE06-D3(BJ)": -0.5, "rev-vdW-DF2": -0.47, "RPBE": -0.09, "ωB97M-V": -0.5}, "agreement": "The slab's 4 methods with dispersion agree on the sign, and span 0.10 eV, or 18% of r²SCAN+rVV10's value. RPBE, without dispersion, has the same sign as r²SCAN+rVV10.", "zero_point_term_to_add_eV": {"r²SCAN+rVV10": 0.12}}, {"quantity": "reaction energy", "definition": "The energy of the products apart less that of the reactants apart. It's negative where the step releases energy. The surface after was relaxed from this path's end, and may not be in its lowest form.", "eV": {"r²SCAN+rVV10": -0.74, "CCSD(T) on a cluster": -0.69, "HSE06-D3(BJ)": -0.67, "rev-vdW-DF2": -0.7, "RPBE": -0.75, "ωB97M-V": -0.68}, "agreement": "The slab's 4 methods with dispersion agree on the sign, and span 0.07 eV, or 9% of r²SCAN+rVV10's value. RPBE, without dispersion, has the same sign as r²SCAN+rVV10.", "zero_point_term_to_add_eV": {"r²SCAN+rVV10": 0.03}}, {"quantity": "reaction energy before anything leaves", "definition": "The energy of the path's end less that of the reactants apart.", "eV": {"r²SCAN+rVV10": -1.01, "CCSD(T) on a cluster": -0.93, "HSE06-D3(BJ)": -0.92, "rev-vdW-DF2": -0.9, "RPBE": -0.55, "ωB97M-V": -0.92}, "agreement": "The slab's 4 methods with dispersion agree on the sign, and span 0.11 eV, or 11% of r²SCAN+rVV10's value. RPBE, without dispersion, has the same sign as r²SCAN+rVV10.", "zero_point_term_to_add_eV": {"r²SCAN+rVV10": 0.13}}, {"quantity": "desorption energy of what leaves", "definition": "The energy of the products apart less that of the path's end. It includes the surface's relaxation afterwards, and no barrier to it was searched for.", "eV": {"r²SCAN+rVV10": 0.27, "CCSD(T) on a cluster": 0.23, "HSE06-D3(BJ)": 0.25, "rev-vdW-DF2": 0.2, "RPBE": -0.21, "ωB97M-V": 0.24}, "agreement": "The slab's 4 methods with dispersion agree on the sign, and span 0.07 eV, or 26% of r²SCAN+rVV10's value. RPBE, without dispersion, has the opposite sign to r²SCAN+rVV10.", "zero_point_term_to_add_eV": {"r²SCAN+rVV10": -0.1}}], "rate_constants": {"about": "log₁₀ of rates in s⁻¹ over one saddle at one site, by harmonic transition-state theory. Each takes its method's energies, and r²SCAN+rVV10's quantum vibrations of the atoms that the zero-point terms cover, with those under 50 cm⁻¹ raised to that. The spread is that of the methods with dispersion. It isn't the whole error, since tunnelling, other paths, anharmonic motion and the other atoms' entropy are left out. None is given where a barrier is too low for the theory, or from a molecule that the method binds by under 3kT. They haven't been checked against measurements, and aren't rates of growth or etching.", "tables": [{"of": "From the gas over saddle 1. It's for a free site and an ideal gas at 1 Torr, and holds while adsorbed molecules mostly desorb again. None is given where they would mostly fill the site.", "rates": [{"celsius": 25, "log10_per_second": {"r²SCAN+rVV10": -18.5, "CCSD(T) on a cluster": -21.8, "HSE06-D3(BJ)": -19.8, "rev-vdW-DF2": -18.5, "RPBE": -27.2, "ωB97M-V": -20.9}, "spread_in_decades": 3.3}, {"celsius": 250, "log10_per_second": {"r²SCAN+rVV10": -9.8, "CCSD(T) on a cluster": -11.7, "HSE06-D3(BJ)": -10.6, "rev-vdW-DF2": -9.9, "RPBE": -14.8, "ωB97M-V": -11.2}, "spread_in_decades": 1.9}, {"celsius": 600, "log10_per_second": {"r²SCAN+rVV10": -5.2, "CCSD(T) on a cluster": -6.3, "HSE06-D3(BJ)": -5.6, "rev-vdW-DF2": -5.2, "RPBE": -8.2, "ωB97M-V": -6.0}, "spread_in_decades": 1.1}]}, {"of": "From the adsorbed complex over saddle 1. The molecule can desorb instead, so this doesn't rank gases by how readily they react.", "rates": [{"celsius": 25, "log10_per_second": {"r²SCAN+rVV10": -16.0, "CCSD(T) on a cluster": -18.2, "HSE06-D3(BJ)": -16.3, "rev-vdW-DF2": -14.4, "RPBE": null, "ωB97M-V": -17.3}, "spread_in_decades": 3.8}, {"celsius": 250, "log10_per_second": {"r²SCAN+rVV10": -3.8, "CCSD(T) on a cluster": -5.1, "HSE06-D3(BJ)": -4.0, "rev-vdW-DF2": -2.9, "RPBE": null, "ωB97M-V": -4.6}, "spread_in_decades": 2.2}, {"celsius": 600, "log10_per_second": {"r²SCAN+rVV10": 2.6, "CCSD(T) on a cluster": 1.9, "HSE06-D3(BJ)": 2.5, "rev-vdW-DF2": 3.2, "RPBE": null, "ωB97M-V": 2.2}, "spread_in_decades": 1.3}]}, {"of": "Backwards from the path's end over saddle 1. The molecule can desorb instead, so this doesn't rank gases by how readily they react.", "rates": [{"celsius": 25, "log10_per_second": {"r²SCAN+rVV10": -23.3, "CCSD(T) on a cluster": -25.2, "HSE06-D3(BJ)": -23.1, "rev-vdW-DF2": -21.5, "RPBE": null, "ωB97M-V": -24.2}, "spread_in_decades": 3.7}, {"celsius": 250, "log10_per_second": {"r²SCAN+rVV10": -7.9, "CCSD(T) on a cluster": -9.0, "HSE06-D3(BJ)": -7.8, "rev-vdW-DF2": null, "RPBE": null, "ωB97M-V": -8.5}}]}]}, "notes": ["A separate search over sites and conformers found no product of this equation alone that lies more than 0.05 eV below this path's."], "states": {"about": "All of these are r²SCAN+rVV10's, unless a key names another method. An atom's number is its place in the cell, and a bonded neighbour is any atom within about 1.3 times the sum of the covalent radii, which at a saddle can be a mere contact. Energies count from the surface before the step, with any arriving gas far away. An imaginary wavenumber is from DFT's curvature along a direction that the optimiser's model gave, so its size is a lower limit. Stiff vibrations are the harmonic ones above 1300 cm⁻¹, of the atoms around the reacting bonds alone. A slab's gap and edges are those of the whole thin slab at its k-points, surface states and underside included, so they aren't the material's own. Where a molecule has no bound empty level, its LUMO is a state of its box. The dipole is the whole cell's, and is positive where its positive end is on top.", "in_order": [{"state": "the surface before the step", "is": "a minimum", "lengths_Å": {"Si85–N133": 1.73}, "stiff_vibrations_per_cm": [1535, 3418, 3525, 3624], "bonded_neighbours_Å": {"Si85": "N99 1.71, N94 1.73, N133 1.73, N79 1.73", "N133": "H139 1.01, H136 1.01, Si85 1.73"}, "bader_charges_e": {"Si85": 3.22, "N133": -1.57}, "gap_eV": {"r²SCAN+rVV10": 3.73, "HSE06-D3(BJ)": 4.21}, "band_edges_from_the_vacuum_eV": {"r²SCAN+rVV10": {"highest_filled": -4.25, "lowest_empty": -0.52}, "HSE06-D3(BJ)": {"highest_filled": -4.84, "lowest_empty": -0.63}}, "dipole_e_Å": 0.76}, {"state": "the arriving gas", "is": "a molecule of H₂O", "lengths_Å": {"O160–H161": 0.96}, "stiff_vibrations_per_cm": [1642, 3811, 3913], "bonded_neighbours_Å": {"O160": "H161 0.96, H162 0.96", "H161": "O160 0.96"}, "bader_charges_e": {"O160": -1.13, "H161": 0.57}, "homo_lumo_gap_eV": {"r²SCAN+rVV10": 7.22, "HSE06-D3(BJ)": 7.97}}, {"state": "the adsorbed complex", "is": "a minimum off the path, the lowest that was found with the gas whole, which may lie at another site", "energy_eV": -0.57, "lengths_Å": {"O160–H161": 0.98, "H161–N152": 1.89, "H162–N144": 1.95}, "stiff_vibrations_per_cm": [1618, 1694, 3402, 3434, 3462, 3492, 3563], "bonded_neighbours_Å": {"N144": "H145 1.01, H150 1.01, Si90 1.75", "N152": "H155 1.01, H158 1.02, Si92 1.75", "O160": "H162 0.98, H161 0.98", "H161": "O160 0.98", "H162": "O160 0.98"}, "bader_charges_e": {"N144": -1.53, "N152": -1.53, "O160": -1.25, "H161": 0.59, "H162": 0.59, "sum over the atoms from the gas": -0.07}, "gap_eV": {"r²SCAN+rVV10": 3.91, "HSE06-D3(BJ)": 4.42}, "dipole_e_Å": 0.45}, {"state": "the path's start", "is": "a minimum", "energy_eV": -0.45, "lengths_Å": {"Si85–O160": 3.48, "N133–H161": 1.76, "O160–H161": 1.0, "Si85–N133": 1.75}}, {"state": "saddle 1", "is": "a saddle", "energy_eV": 1.12, "lengths_Å": {"Si85–O160": 2.21, "N133–H161": 1.03, "O160–H161": 1.78, "Si85–N133": 1.84}, "angles_deg": {"H161–O160–Si85": 68, "N133–Si85–O160": 73, "O160–H161–N133": 117, "Si85–N133–H161": 101}, "imaginary_wavenumber_per_cm": 241, "stiff_vibrations_per_cm": [1565, 1621, 3007, 3230, 3417, 3524, 3802], "bonded_neighbours_Å": {"Si85": "N99 1.69, N94 1.71, N79 1.84, N133 1.84, O160 2.21", "N133": "H136 1.02, H161 1.03, H139 1.04, Si85 1.84", "O160": "H162 0.96, Si85 2.21", "H161": "N133 1.03"}, "bader_charges_e": {"Si85": 3.2, "N133": -1.47, "O160": -1.3, "H161": 0.49}, "gap_eV": {"r²SCAN+rVV10": 3.78, "HSE06-D3(BJ)": 4.31}, "dipole_e_Å": 0.52}, {"state": "intermediate 1", "is": "a minimum", "energy_eV": 0.87, "lengths_Å": {"Si85–O160": 1.8, "N133–H161": 1.02, "O160–H161": 2.53, "Si85–N133": 2.02}}, {"state": "saddle 2", "is": "a saddle", "energy_eV": 0.93, "lengths_Å": {"Si85–O160": 1.72, "N133–H161": 1.02, "O160–H161": 2.77, "Si85–N133": 2.42}, "angles_deg": {"H161–O160–Si85": 77, "N133–Si85–O160": 72, "O160–H161–N133": 64, "Si85–N133–H161": 109}, "imaginary_wavenumber_per_cm": 154, "stiff_vibrations_per_cm": [1655, 1689, 3409, 3528, 3567, 3568, 3873], "bonded_neighbours_Å": {"Si85": "N99 1.72, N94 1.74, N79 1.80, O160 1.72", "N133": "H139 1.01, H161 1.02, H136 1.02", "O160": "H162 0.96, Si85 1.72", "H161": "N133 1.02"}, "bader_charges_e": {"Si85": 3.2, "N133": -1.12, "O160": -1.39, "H161": 0.36}, "gap_eV": {"r²SCAN+rVV10": 3.61, "HSE06-D3(BJ)": 4.12}, "dipole_e_Å": 0.75}, {"state": "the path's end", "is": "a minimum", "energy_eV": -1.01, "lengths_Å": {"Si85–O160": 1.62, "N133–H161": 1.01, "O160–H161": 3.14, "Si85–N133": 4.06}, "stiff_vibrations_per_cm": [1656, 1706, 3221, 3296, 3373, 3429, 3552], "bonded_neighbours_Å": {"Si85": "O160 1.62, N99 1.70, N94 1.73, N79 1.74", "N133": "H161 1.01, H136 1.02, H139 1.03", "O160": "H162 0.99, Si85 1.62", "H161": "N133 1.01"}, "bader_charges_e": {"Si85": 3.25, "N133": -1.16, "O160": -1.52, "H161": 0.35}, "gap_eV": {"r²SCAN+rVV10": 3.68, "HSE06-D3(BJ)": 4.16}, "dipole_e_Å": 0.78}, {"state": "the surface after the step", "is": "a minimum", "lengths_Å": {"Si85–O160": 1.64}, "stiff_vibrations_per_cm": [3419, 3460], "bonded_neighbours_Å": {"Si85": "O160 1.64, N99 1.71, N94 1.72, N79 1.74", "O160": "H162 0.98, Si85 1.64"}, "bader_charges_e": {"Si85": 3.25, "O160": -1.48}, "gap_eV": {"r²SCAN+rVV10": 3.92, "HSE06-D3(BJ)": 4.41}, "band_edges_from_the_vacuum_eV": {"r²SCAN+rVV10": {"highest_filled": -4.48, "lowest_empty": -0.56}, "HSE06-D3(BJ)": {"highest_filled": -5.08, "lowest_empty": -0.67}}, "dipole_e_Å": 0.56}, {"state": "the leaving gas", "is": "a molecule of NH₃", "lengths_Å": {"N133–H161": 1.01}, "stiff_vibrations_per_cm": [1668, 1671, 3476, 3593, 3595], "bonded_neighbours_Å": {"N133": "H161 1.01, H136 1.01, H139 1.01", "H161": "N133 1.01"}, "bader_charges_e": {"N133": -1.05, "H161": 0.35}, "homo_lumo_gap_eV": {"r²SCAN+rVV10": 6.23, "HSE06-D3(BJ)": 6.76}}]}, "structures": {"about": "Positions in Å of the reacting groups and the atoms that hold them, with the vacuum along +z. The minima and saddles are r²SCAN+rVV10's. The slab is periodic in its plane, so two bonded atoms may be printed a cell apart.", "the path's start": "N79 1.96 1.38 11.55; Si85 1.54 2.22 13.01; N94 2.20 3.80 13.17; N99 -0.16 2.39 12.94; N133 1.89 1.39 14.50; H136 2.81 1.56 14.90; H139 1.76 0.38 14.42; O160 0.00 2.56 16.12; H161 0.73 2.08 15.64; H162 0.20 2.46 17.05", "saddle 1": "N79 1.95 1.40 11.62; Si85 1.48 2.26 13.18; N94 2.21 3.81 13.17; N99 -0.19 2.34 12.92; N133 2.41 1.13 14.30; H136 3.41 1.24 14.14; H139 2.15 0.15 14.07; O160 0.69 2.57 15.23; H161 2.06 1.43 15.22; H162 1.21 3.19 15.74", "saddle 2": "N79 1.93 1.37 11.65; Si85 1.47 2.17 13.20; N94 2.23 3.74 13.21; N99 -0.18 2.50 12.84; N133 3.24 1.02 14.37; H136 3.99 0.57 13.84; H139 2.75 0.30 14.88; O160 0.92 1.81 14.80; H161 3.68 1.66 15.02; H162 1.59 1.86 15.49", "the path's end": "N79 1.96 1.39 11.56; Si85 1.52 2.20 13.04; N94 2.19 3.79 13.15; N99 -0.16 2.42 12.94; N133 4.09 0.17 15.45; H136 5.03 0.52 15.25; H139 4.11 -0.83 15.22; O160 1.82 1.40 14.42; H161 3.93 0.26 16.44; H162 2.68 1.02 14.72"}, "run_times": ["search for the step's paths with the learned potential PET-MAD and D3(BJ) (162 atoms): 8,922 s on 16 vCPUs (Intel Xeon).", "starts for a second search with the learned potential PET-MAD and D3(BJ) (162 atoms): 570 s on 8 vCPUs (AMD EPYC).", "searches for saddles and their ends with a learned potential, and not DFT (162 atoms): 116 s on one shared H100.", "single points on a second search's paths with the learned potential PET-MAD and D3(BJ) (162 atoms): 173 s on 4 vCPUs (AMD EPYC).", "r²SCAN+rVV10 relaxation, with the learned potential PET-MAD choosing the steps, 9 runs (158 to 162 atoms): 31 to 133 s each on 16 vCPUs (AMD EPYC, AMD EPYC 9755).", "r²SCAN+rVV10 single point, with a search for lower electronic states, 14 runs (158 to 162 atoms): 46 to 157 s each on 16 vCPUs (AMD EPYC, AMD EPYC 9755, Intel Xeon).", "r²SCAN+rVV10 relaxation of a molecule in the DFT code, with the learned potential PET-MAD choosing the steps, 3 runs (3 to 4 atoms): 9 to 32 s each on 8 vCPUs (AMD EPYC).", "r²SCAN+rVV10 single point of a molecule in the DFT code, with a search for lower electronic states, 3 runs (3 to 4 atoms): 13 to 25 s each on 8 vCPUs (AMD EPYC).", "r²SCAN+rVV10 search for saddles and their ends in the DFT code, with the learned potential PET-MAD choosing the steps (162 atoms): 1,590 s on 16 vCPUs (AMD EPYC).", "search for the lowest product with the learned potential PET-MAD and D3(BJ) (162 atoms): 483 s on 16 vCPUs (AMD EPYC).", "first guesses at the step's saddles with the learned potential PET-MAD and D3(BJ) (162 atoms): 500 s on 16 vCPUs (Intel Xeon).", "relaxations with a learned potential, and not DFT (158 atoms): 23 s on one shared H100.", "checks of the proposed structures with the learned potential PET-MAD and D3(BJ) (162 atoms): 62 s on 8 vCPUs (AMD EPYC).", "rev-vdW-DF2 single point of a molecule in the DFT code, with a search for lower electronic states, 2 runs (3 to 4 atoms): 9 to 13 s each on 8 vCPUs (AMD EPYC).", "RPBE single point of a molecule in the DFT code, with a search for lower electronic states, 2 runs (3 to 4 atoms): 6 to 12 s each on 8 vCPUs (AMD EPYC).", "HSE06-D3(BJ) single point of a molecule in the DFT code, with a search for lower electronic states, 2 runs (3 to 4 atoms): 11 to 14 s each on 8 vCPUs (AMD EPYC).", "ωB97M-V single point of a molecule in the DFT code, with a search for lower electronic states, 2 runs (3 to 4 atoms): 30 to 37 s each on 8 vCPUs (AMD EPYC).", "rev-vdW-DF2 single point, with a search for lower electronic states (159 atoms): 33 s on 16 vCPUs (AMD EPYC).", "RPBE single point, with a search for lower electronic states (159 atoms): 20 s on 16 vCPUs (AMD EPYC).", "HSE06-D3(BJ) single point, with a search for lower electronic states (159 atoms): 17 s on one H200.", "ωB97M-V single point, with a search for lower electronic states (159 atoms): 26 s on one H200.", "rev-vdW-DF2 single points on 5 structures in the DFT code, with a search for lower electronic states (162 atoms): 395 s on 16 vCPUs (AMD EPYC 9755).", "RPBE single points on 5 structures in the DFT code, with a search for lower electronic states (162 atoms): 292 s on 16 vCPUs (AMD EPYC 9755).", "HSE06-D3(BJ) single points on 5 structures in the DFT code, with a search for lower electronic states (162 atoms): 67 s on one H100.", "ωB97M-V single points on 5 structures in the DFT code, with a search for lower electronic states (162 atoms): 126 s on one H100.", "r²SCAN+rVV10 force constants by finite differences in the DFT code, 6 runs (158 to 162 atoms): 327 to 1,144 s each on 16 vCPUs (AMD EPYC, AMD EPYC 9755).", "r²SCAN+rVV10 force constants by finite differences in the DFT code, 2 runs (3 to 4 atoms): 32 to 57 s each on 8 vCPUs (AMD EPYC).", "single points of a molecule or a capped cluster in HSE06-D3(BJ), ωB97M-V, r²SCAN+rVV10, in a triple-zeta basis, in the DFT code, 8 runs (3 to 16 atoms): 2 to 14 s each on 8 vCPUs (AMD EPYC, AMD EPYC 9755).", "CCSD(T) of a molecule or a capped cluster in a triple-zeta basis, with MP2 in a quadruple-zeta one, in the DFT code, 4 runs (3 to 13 atoms): 3 to 67 s each on 8 vCPUs (AMD EPYC).", "CCSD(T) of a molecule or a capped cluster in a triple-zeta basis, with MP2 in a quadruple-zeta one, in the DFT code, 4 runs (16 atoms): 34 to 57 s each on 16 vCPUs (AMD EPYC, AMD EPYC 9755)."]}